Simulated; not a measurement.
{"step": "NiCl2* + Si* → NiCl* + SiCl*", "covered_by": "Si*, 14 in the cell, or 13.4 a nm²", "face": "δ-Ni₂Si(100)", "about": "Part of a network of reactions for the thermal atomic layer deposition of Ni2Si on itself. The slab was cut from the crystal at rev-vdW-DF2's lattice (a = 5.016, b = 3.715, c = 7.040 Å), and is 6.9 Å thick, with its lowest 44% of atoms held and Ni outermost. In rev-vdW-DF2 it had the lowest surface energy, by only 1 to 3%, of 57 endings of 9 low-index faces that aren't polar, each in its smallest cell, at chemical potentials midway between those of the film's equilibria with its two neighbouring solids. In rev-vdW-DF2's tests of this slab with Cl, CO and an adatom, a finer k-mesh than the energies' moved an energy of adsorption by up to 0.007 eV (0.5%), a wider cell (where the site was the same) by 0.009 eV (0.7%), and more held layers by 0.07 eV (5.0%), where the percentages are of those energies' mean size. The film is taken to be this form of the crystal, though it may grow in another, or be amorphous.", "method": "Plane-wave PAW DFT in our DFT code. rev-vdW-DF2 made the structures and vibrations, from starts that learned potentials proposed, and r²SCAN+rVV10, optB88-vdW and RPBE are single points on those structures. optB88-vdW is close kin to rev-vdW-DF2, so their agreement shows little. RPBE has no dispersion, so it binds large fragments too weakly, to the slab and to each other. A star marks what is adsorbed. Energies are electronic, with no zero-point energy unless they say so. PET-MAD ran with D3 dispersion. The slab is Ni48Si24, with its lowest 32 atoms held, in a cell of 1.05 nm² by 25 Å, with a dipole correction. Its k-mesh is 2×2 shifted for structures and 3×3 for energies, which are extrapolated from a Gaussian smearing of 0.2 eV. Each energy had a search for lower electronic states. rev-vdW-DF2's also tested for a magnet, and the other methods have spin only where it found one. In a bond or a structure the slab's atoms are marked (s) and the layer's (l), and z is from the slab's highest atom under the layer alone. Atoms count as bonded within 1.22 times the sum of their covalent radii plus 0.1 Å, and hollows of different stacking aren't told apart. Wavenumbers are with the slab held still, so by the reduced mass the stretch of a bond to one of its atoms is too low, by up to about half where that atom is much the lighter. The layer is held still too, so the stretch of a heavy atom's bond to one of its light atoms can be several times too low. The layer serves as the surface. Its atoms stay near their places in the lowest arrangement found in which all touch the slab, and none of the slab's moves by over about 1.8 Å. Each energy is taken against that layer alone. Whatever the equation names is added to the whole layer. Whether such a layer would form, or last at a process's temperature, isn't tested here. Each reactant and product is at its lowest found, in a cell of its own with the whole layer.", "the_layer_alone_in_rev-vdW-DF2": {"copies_by_their_bonds": {"Si to 2 Ni": 4, "Si to 3 Ni and 2 Si": 4, "Si to 2 Ni and 1 Si": 2, "Si to 3 Ni and 1 Si": 2, "Si to 1 Ni": 2}, "contacts_of_bonding_length_between_copies": {"Si–Si": 18}}, "search": "The learned potential PET-MAD began 18 scans and 40 guesses with the bonds half made, and refined the lowest. DFT tried 1 of its lowest paths, and a lower one may exist. Moves between sites are taken to be faster than the step.", "known_errors": ["Against 15 barriers of small molecules on Ru, Rh, Ir and NiAl, derived from measurements (three are those of functionals that match molecular beams, one of them RPBE), the mean absolute error was 0.41 eV (46% of the mean size) in rev-vdW-DF2, 0.50 (55%) in r²SCAN+rVV10, 0.35 (39%) in optB88-vdW and 0.16 (18%) in RPBE. On average rev-vdW-DF2 put the 7 from the gas 0.56 eV (77%) too low, the 5 splittings on the surface 0.29 eV (31%) too low and the 3 recombinations 0.28 eV (22%) too high. In rev-vdW-DF2, 29 differences between them of over 0.2 eV (0.87 on average) were 58% off, and 86% had the right sign. So rev-vdW-DF2 missed our pass mark (0.2 eV and 25%, with differences under 50% off and 85% right in sign). RPBE met it. Trends between faces are barely tested. No measured case had a halogen, a precursor or a large ligand, or was on Mo or a silicide.", "In all 26 whole reactions that were checked against tabulated enthalpies (of metal halides, carbonyls and RuO₄), all four methods put the way from the gaseous precursor to the film too far uphill, by a mean 1.6 to 1.9 eV a molecule (47% to 57% of the mean size). Their spread doesn't show this error, and how it's shared among the steps is unknown.", "That check is of clean faces. Among spectators only two values were checked, water's binding among O on Ru and CO's barrier to burning among O on Rh (with 0.44 of a layer, against the measured 0.5), and the mean absolute error was 0.18 eV (20% of the mean size) in rev-vdW-DF2, 0.33 (37%) in r²SCAN+rVV10, 0.18 (21%) in optB88-vdW and 0.27 (30%) in RPBE. These are too few for a pass.", "A lower arrangement may exist. A fragment that is no step's reactant has seldom had such a start.", "Of 161 random states and tops on covered faces, a search twice as long from another seed found one lower by over 0.1 eV for 29 (18%), by 1.12 eV at most, and only a higher one for 25. It found one for 1 of the 2 that had none.", "In 14 random cases with no spin in the narrower cells, VASP's r²SCAN+rVV10 gave the saddles' heights over their two ends within 0.008 eV of this program's on average (1.0% of their mean size), and 0.04 eV at worst."], "outcome": "The top is a saddle that was converged on DFT's forces, with a negative curvature along its mode. DFT relaxations from its two sides gave the structures before and after it. Those could stop at 0.05 eV/Å, so either may be a shelf and no true minimum.", "top_above_the_reactants_eV": {"covered": {"rev-vdW-DF2": 0.27, "r²SCAN+rVV10": 0.36, "optB88-vdW": 0.21, "RPBE": 0.35, "range": "0.15 eV, 50% of their mean size (0.15 eV without RPBE)"}, "clean": {"rev-vdW-DF2": 0.25, "r²SCAN+rVV10": 0.23, "optB88-vdW": 0.25, "RPBE": 0.32}}, "rise_of_the_top_from_the_clean_face_eV": {"rev-vdW-DF2": 0.83, "r²SCAN+rVV10": 0.85, "optB88-vdW": 0.66, "RPBE": 0.85, "range": "0.19 eV, 24% of their mean size (0.19 eV without RPBE)", "signs": "agree"}, "rates": {"about": "By transition-state theory, at kT/h over the highest in free energy of the top and the two sides, with no tunnelling, diffusion or count of equivalent paths. Where two fragments meet, a constant is per site, and is to be multiplied by both coverages. The adsorbate's atoms vibrate harmonically on a rigid slab, with imaginary modes and those under 50 cm⁻¹ raised to that, which understates the entropy of what is loosely bound. They leave out the layer's own vibrations and the entropy of its arrangements. The products apart have no energy here, so no rise to them is counted.", "°C": [200, 300, 400], "forward": {"rev-vdW-DF2_zero_point_change_to_the_top_eV": 0.0, "rev-vdW-DF2_prefactor_over_the_top_at_300_°C_per_s": "1.6e+12", "log10_rate_constant_per_s": {"rev-vdW-DF2": [9.4, 9.9, 10.2], "r²SCAN+rVV10": [8.4, 9.1, 9.5], "optB88-vdW": [10.0, 10.4, 10.7], "RPBE": [8.5, 9.2, 9.6], "range": [1.6, 1.3, 1.2], "range_without_RPBE": [1.6, 1.3, 1.2]}}}, "in_rev-vdW-DF2": {"apart": {"NiCl2*": "Ni to 3 Si; Cl to 1 Si (×2)", "Si*": "Si to 1 Ni and 3 Si", "NiCl*": "Ni to 3 Si"}, "along_the_path": {"before": {"eV_against_the_top_on_the_structures_mesh": -0.31, "parting_Ni1–Cl3_Å": 2.16, "forming_Cl3–Si4_Å": 3.12, "bonded": "Ni to 3 Si; Cl to 1 Si; Si to 1 Ni and 3 Si"}, "top": {"eV_against_the_top_on_the_structures_mesh": 0.0, "parting_Ni1–Cl3_Å": 2.56, "forming_Cl3–Si4_Å": 2.26, "bonded": "Ni to 3 Si; Cl to 1 Si; Si to 1 Ni and 3 Si"}, "after": {"eV_against_the_top_on_the_structures_mesh": -0.18, "parting_Ni1–Cl3_Å": 3.98, "forming_Cl3–Si4_Å": 2.1, "bonded": "Ni to 3 Si; Cl to 1 Si; Si to 1 Ni and 3 Si"}}, "at_the_top": {"bonds_to_the_slab_Å": {"Ni1–Si(l)": [2.2, 2.24, 2.26], "Cl2–Si(l)": [2.27], "Si4–Ni(s)": [2.28], "Si4–Si(l)": [2.39, 2.48, 2.49]}, "own_bonds_Å": {"Ni1–Cl2": 2.37, "Ni1–Cl3": 2.56, "Cl3–Si4": 2.26}, "bader_charge_e": -1.0, "bader_charges_e": {"Ni1": -0.23, "Cl2": -0.64, "Cl3": -0.65, "Si4": 0.53}, "work_function_eV": {"the_layer_alone": 4.92, "with_it": 4.99}, "wavenumbers_cm-1": "31i 90 91 114 142 151 175 219 221 262 299 342", "structure_Å": "Ni1 0.00 0.00 2.59; Cl2 -1.42 1.64 3.55; Cl3 2.29 0.71 3.50; Si4 3.71 1.70 2.05; Si(l) -2.07 0.37 1.78; Si(l) 0.17 -1.93 1.55; Si(l) 0.21 0.71 0.48; Ni(s) 3.78 1.91 -0.22; Si(l) 4.47 -0.28 0.94; Si(l) 5.43 3.49 1.92; Si(l) 1.73 2.56 0.81"}}, "notes": ["The equation's Si* is a further atom on the whole layer, which is often bound more weakly than the layer's own, and its coverage isn't the layer's. Handing the same piece to the layer's own atoms is another step, the plain splitting."], "doubts": ["Some of these results are doubtful; see the notes after them."], "notes_on_the_results": {"doubts": ["NiCl2* moves an atom of the slab or the layer by 0.82 Å, so it doesn't simply lie on the face as that was cut.", "On PET-MAD 74 of 112 starts of NiCl2* broke up, so it may split as it lands. Its state is only the lowest that stayed whole.", "Si* on the clean face moves an atom of the slab by 0.76 Å, so it doesn't simply lie on the face as that was cut.", "On the clean face, past the top the new bond has formed, but the products are still joined. DFT didn't follow the rest of the way, so the barrier may be too low."]}, "run_times": ["a search for a fragment's layers with the learned potential PET-MAD (97 atoms): 3,870 s on 16 vCPUs (AMD EPYC).", "anneals by molecular dynamics, and relaxations with a learned potential, and not DFT (86 atoms): 100 s on one shared H100.", "relaxations with a learned potential, and not DFT (86 atoms): 1 s on one shared H100.", "rev-vdW-DF2 relaxation of a slab in our DFT code, 5 runs (86 atoms): 56 to 108 s each on 16 vCPUs (AMD EPYC).", "rev-vdW-DF2 single point on a slab in our DFT code, with a search for lower electronic states, 4 runs (86 to 90 atoms): 45 to 583 s each on 16 vCPUs (AMD EPYC, Intel Xeon).", "a search for a fragment's poses with the learned potential PET-MAD (89 atoms): 1,123 s on 16 vCPUs (AMD EPYC).", "a search for a step's saddles with the learned potential PET-MAD (90 atoms): 1,651 s on 16 vCPUs (Intel Xeon).", "rev-vdW-DF2 search for a saddle and its ends in our DFT code, with the learned potential PET-MAD choosing the steps (90 atoms): 493 s on 16 vCPUs (Intel Xeon).", "r²SCAN+rVV10 single point on a slab in our DFT code, with a search for lower electronic states, 2 runs (86 to 90 atoms): 115 to 148 s each on 16 vCPUs (AMD EPYC).", "optB88-vdW single point on a slab in our DFT code, with a search for lower electronic states, 2 runs (86 to 90 atoms): 66 to 81 s each on 16 vCPUs (Intel Xeon).", "RPBE single point on a slab in our DFT code, with a search for lower electronic states, 2 runs (86 to 90 atoms): 43 to 58 s each on 16 vCPUs (AMD EPYC).", "rev-vdW-DF2 force constants of an adsorbate by finite differences in our DFT code (90 atoms): 435 s on 16 vCPUs (Intel Xeon)."]}